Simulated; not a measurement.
{"formula": "C16H19NO3", "space_group": "P-1", "property": "orbital make-up of the electronic states", "method": {"name": "r²SCAN+rVV10, with Löwdin's projections of the states", "program": "our DFT code", "known_error": "In our tests on 61 crystals, our DFT code and VASP agreed within 0.05 eV on a centre and 1 point on a share nine times in ten, but another choice of orbitals often changes a share by 10 to 60% of itself, and typically moves a centre by 0.1 eV, or by 0.3 for an early metal's d and 0.7 for a metal's p."}, "notes": ["Our DFT code projects the states on free atoms' orbitals, made orthogonal by Löwdin's method, and our own script averages over energy, so counts and shares are approximate.", "A shell's centre is the mean energy of the middle 80% of its filled states, over all its element's atoms, and its marks are the means around their 10% and 90% points. Its count includes its share of the bonds, so a formally empty shell has one too.", "What a shell has below the lowest energy that is counted, as in the 2s bands of N, O and F, is left out, so its count can be short.", "Energies are from the valence-band top, and states are counted down to −12 eV. A shell may have gaps between its marks, so its centre is a mean and needn't be a level. Weight in a distant band can pull a mark far out, and the centre too.", "The shares of the highest filled and the lowest empty state are means over any states that are degenerate with them. Those within 0.3 eV can differ, since a flatter band nearby can outweigh that state.", "The rest of the states lies in shells that aren't named, such as most elements' outer s, or in no orbital, as between the atoms.", "The remaining notes are on the crystal's structure and ground state.", "In a crystal of molecules, the gap in r²SCAN+rVV10 was typically 35 to 45% narrower than by G₀W₀ in our tests."], "structure": {"cell": {"a": 9.169, "b": 9.322, "c": 9.39, "alpha": 103.67, "beta": 116.3, "gamma": 99.12}, "sites": [["C", "2i", 0.0314, 0.1632, 0.1414], ["C", "2i", 0.0404, 0.2473, 0.04], ["C", "2i", 0.0938, 0.6958, 0.0409], ["C", "2i", 0.1099, 0.8626, 0.8374], ["C", "2i", 0.2011, 0.2139, 0.6279], ["C", "2i", 0.1965, 0.3431, 0.7563], ["C", "2i", 0.2205, 0.7072, 0.5698], ["C", "2i", 0.2184, 0.5772, 0.4357], ["C", "2i", 0.235, 0.7196, 0.019], ["C", "2i", 0.2415, 0.8016, 0.9145], ["C", "2i", 0.2938, 0.8491, 0.5379], ["C", "2i", 0.3518, 0.6294, 0.4181], ["C", "2i", 0.3736, 0.566, 0.7685], ["C", "2i", 0.3772, 0.7214, 0.741], ["C", "2i", 0.4445, 0.7948, 0.5401], ["C", "2i", 0.4692, 0.2145, 0.279], ["H", "2i", 0.0892, 0.6311, 0.1214], ["H", "2i", 0.0723, 0.3205, 0.7482], ["H", "2i", 0.1019, 0.6947, 0.5722], ["H", "2i", 0.1323, 0.1142, 0.2013], ["H", "2i", 0.1204, 0.9324, 0.7631], ["H", "2i", 0.1186, 0.2096, 0.4993], ["H", "2i", 0.1506, 0.2674, 0.0231], ["H", "2i", 0.1297, 0.4616, 0.3761], ["H", "2i", 0.1554, 0.1033, 0.638], ["H", "2i", 0.2068, 0.8555, 0.4156], ["H", "2i", 0.2965, 0.3634, 0.8847], ["H", "2i", 0.3305, 0.2282, 0.6502], ["H", "2i", 0.3389, 0.6746, 0.0815], ["H", "2i", 0.3351, 0.9592, 0.6386], ["H", "2i", 0.3948, 0.565, 0.3403], ["H", "2i", 0.3886, 0.2901, 0.2649], ["H", "2i", 0.3922, 0.1, 0.1831], ["H", "2i", 0.4153, 0.0394, 0.9079], ["H", "2i", 0.4698, 0.1338, 0.485], ["O", "2i", 0.2156, 0.4866, 0.7215], ["O", "2i", 0.4628, 0.1533, 0.9629], ["O", "2i", 0.4975, 0.5222, 0.8301], ["N", "2i", 0.3844, 0.8348, 0.8879]], "relaxed_in": "r²SCAN+rVV10", "starting_structure": "a measured one from the Crystallography Open Database"}, "values": {"filled_shells": {"C 2p": {"electrons_per_atom": 2.8, "centre_eV": -4.8, "lower_mark_eV": -9.0, "upper_mark_eV": -1.4}, "H 1s": {"electrons_per_atom": 0.7, "centre_eV": -5.6, "lower_mark_eV": -9.7, "upper_mark_eV": -3.0}, "O 2p": {"electrons_per_atom": 4.5, "centre_eV": -4.27, "lower_mark_eV": -8.4, "upper_mark_eV": -1.4}, "N 2p": {"electrons_per_atom": 3.2, "centre_eV": -5.17, "lower_mark_eV": -9.6, "upper_mark_eV": -0.2}}, "shares_within_0.3_eV_of_the_valence_band_top_percent": {"N 2p": 36, "C 2p": 30, "O 2p": 25, "H 1s": 1, "the rest": 7}, "shares_within_0.3_eV_of_the_conduction_band_bottom_percent": {"C 2p": 82, "O 2p": 7, "N 2p": 2, "H 1s": 2, "the rest": 8}, "shares_of_the_highest_filled_state_percent": {"N 2p": 35, "C 2p": 31, "O 2p": 26, "H 1s": 1, "the rest": 7}, "shares_of_the_lowest_empty_state_percent": {"C 2p": 81, "O 2p": 6, "N 2p": 3, "H 1s": 2, "the rest": 9}}, "ground_state": {"method": "r²SCAN+rVV10", "program": "our DFT code", "energy_above_hull_meV_per_atom": 234, "magnetic_order": "none"}, "run_times": {"this_property": ["Our DFT code, r²SCAN+rVV10 single point with density of states (78 atoms, 48 k-points, 7×7×7 k-mesh for the density of states): 6.2 min on 16 vCPUs (Intel Xeon)."]}}